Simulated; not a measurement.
{"formula": "Mo5N6", "space_group": "P6_3/mcm", "property": "relaxed structure and formation energy", "method": {"name": "r²SCAN", "program": "dft", "known_error": "On compounds other than oxides and halides in our tests, it missed measured formation enthalpies by 0.06 eV per atom and volumes by 1.6% on average. Its competing phases and elements may have used one too. Put on one zero, their energies agreed within 0.13 meV per atom in nine of ten, but about one magnetic run in fifty ended in another state."}, "notes": ["A learned potential took the relaxation's first steps, and DFT finished it. No distortion of lower symmetry was looked for, except any that an order of spins or orbitals brings, so the crystal may be unstable against one.", "The hull is built from a list of measured and predicted phases of these elements, in the same method. Most of those were relaxed by a learned potential and then loosely by DFT, which in a few left the potential's cell as it was.", "In our tests the cohesive energies of 22 transition metals missed by 0.4 eV per atom on average, and a compound carries its elements' errors in proportion.", "The states at the Fermi level are averaged over about 0.1 eV.", "A label such as Mo1 counts that element's sites, in the structure's order.", "The formation energy is relative to bcc Mo and N₂ molecules.", "Our list of phases has no other structure of this formula, so none was compared."], "values": {"formation_energy_eV_per_atom": -0.595, "energy_above_hull_meV_per_atom": 0, "cohesive_energy_eV_per_atom": 5.77, "band_gap_eV": 0.0, "states_at_fermi_level_per_eV_per_atom": 0.08, "unenhanced_sommerfeld_coefficient_mJ_per_K2_per_mol_of_atoms": 0.2, "density_g_per_cm3": 8.17, "volume_Å3_per_atom": 10.42, "magnetic_order": "none", "dimensions_of_bonding": 3, "is_polar": false, "nearest_neighbours_Å": {"Mo–N": 2.1}, "neighbours": {"Mo1": "6 N at 2.10 Å and 6 Mo at 2.82 Å [MoN₆ trigonal prism]", "Mo2": "6 N at 2.10 Å and 8 Mo (2 at 2.78 and 6 at 2.82 Å) [MoN₆ trigonal prism]", "Mo3": "6 N at 2.18 Å and 5 Mo (2 at 2.78 and 3 at 2.82 Å) [MoN₆ octahedron, angles 80 to 100°]", "N": "5 Mo (3 at 2.10 and 2 at 2.18 Å)"}, "lowest_mixture_of_other_formulas": [{"formula": "MoN", "space_group": "P6_3mc", "share_of_atoms": 0.545, "formation_energy_eV_per_atom": -0.512, "structure_is_from": "the Materials Project"}, {"formula": "Mo2N3", "space_group": "Cm", "share_of_atoms": 0.455, "formation_energy_eV_per_atom": -0.501, "structure_is_by_analogy": true}], "energy_above_that_mixture_meV_per_atom": -88}, "structure": {"cell": {"a": 4.878, "c": 11.124}, "sites": [["Mo", "2a", 0, 0, 0.25], ["Mo", "4c", "1/3", "2/3", 0.25], ["Mo", "4d", "1/3", "2/3", 0], ["N", "12k", 0.3337, 0, 0.1311]], "relaxed_in": "r²SCAN", "before_relaxation": {"source": "a guess, made by putting other elements into another crystal's structure, and relaxing or resizing it with learned potentials", "space_group": "P6_3/mcm", "cell": {"a": 4.882, "c": 11.153}, "sites": [["Mo", "2a", 0, 0, 0.25], ["Mo", "4c", "1/3", "2/3", 0.25], ["Mo", "4d", "1/3", "2/3", 0], ["N", "12k", 0.3362, 0, 0.1304]]}}, "notes_on_the_results": {"notes": ["The relaxed crystal is itself among the listed phases, one built by analogy with a form of W₅N₆.", "No lower state came from starting with parallel spins.", "It has no gap, as the valence and conduction bands overlap, by at least 0.60 eV."]}, "run_times": {"relaxation_and_ground_state": ["The learned potential PET-MAD, first guess at the structure, which DFT may not use (22 atoms): 16 s on 4 vCPUs (AMD EPYC).", "r²SCAN single point, 2 runs (22 atoms): 13 s (196 k-points, light settings) and 17 s (50 k-points, spin-polarised) on 4 vCPUs (AMD EPYC).", "r²SCAN single point, 3 runs (22 atoms): from 8 s to 11 s (both of those: 196 k-points, spin-polarised, light settings) on 16 vCPUs (AMD EPYC), summing to 29 s.", "r²SCAN relaxation (22 atoms, 256 k-points, 5 steps): 11 s on 16 vCPUs (AMD EPYC).", "r²SCAN single point with band energies, 2 runs (22 atoms, 256 k-points): 15 s (bands at 104 k-points) and 18 s (bands at 261 k-points) on 16 vCPUs (AMD EPYC).", "r²SCAN single point with band energies, 2 runs (22 atoms, 256 k-points): 20 s (bands at 15 k-points) and 23 s (bands at 12 k-points) on 4 vCPUs (AMD EPYC).", "Together these used 25 vCPU-minutes."]}}